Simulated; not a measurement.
{"formula": "ZrTi2Ni2", "space_group": "P4/mbm", "property": "Bader charges", "method": {"name": "r²SCAN, with Bader's analysis of the density", "program": "our DFT code", "known_error": "In our tests on over 100 crystals, our DFT code's and VASP's mean charges of an element differed by 0.01 e in the median, and by about 0.3 e at most, in perchlorates, where our DFT code's match a calculation with all the electrons."}, "notes": ["A Bader charge is not an oxidation state: in a salt it's usually smaller, and in an alloy it also counts how the atoms share the space.", "Our own script averages the atoms' charges, and gives any maximum of the density on a bond between two like atoms of a non-metal or metalloid to those atoms.", "Electrons between the atoms, as in an electride, count as an atom's unless the density has a maximum there."], "structure": {"cell": {"a": 7.139, "c": 3.008}, "sites": [["Zr", "2a", 0, 0, 0], ["Ti", "4h", 0.1617, 0.6617, 0.5], ["Ni", "4g", 0.3744, 0.8744, 0]], "relaxed_in": "r²SCAN", "starting_structure": "a calculated one from the Alexandria database"}, "values": {"mean_charges_e": {"Zr": 0.73, "Ti": 1.2, "Ni": -1.56}, "mean_basin_volumes_Å3": {"Zr": 17.7, "Ti": 11.2, "Ni": 18.3}}, "ground_state": {"method": "r²SCAN", "program": "our DFT code", "energy_above_hull_meV_per_atom": 90, "magnetic_order": "none"}, "run_times": {"this_property": ["Our DFT code, r²SCAN single point with Bader charges (10 atoms, 550 k-points): 24 s on 4 vCPUs (AMD EPYC)."]}}